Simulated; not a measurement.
{"formula": "GeTe", "space_group": "R3m", "property": "point defect", "of": {"defect": "interstitial Cu"}, "method": {"name": "DD-RSH-CAM supercell at one k-point, with the atoms relaxed from where r²SCAN+rVV10 left them after a search in PBEsol, and corrected for its size, with r²SCAN+rVV10's changes of energy in a larger supercell of 100 atoms", "program": "VASP 6.6.1, with our DFT code for the band gap and the permittivities, and pydefect 0.10.1 for the correction", "known_error": "Only four levels of V to Ni in semiconductors were checked, which were 0.5 eV from measured ones on average and up to 1.2; those tests had no larger supercell and no relaxation in the hybrid. This method failed a later check on impurities in Ge, which was that check's only host with a gap under 1 eV. It missed 3 of 7 measured levels, and we allowed at most a fifth. With each missed one put at a band edge, it was off by 30% of the gap on average, and a guess of mid-gap by 38%. That leaves out 23 more, which it hadn't settled or hadn't been run for."}, "notes": ["Charges from +3 to −1 were calculated, in a supercell of 50 atoms whose images lie 10.8 Å apart. There, at one mean-value k-point, away from Γ, VASP relaxed ten defect structures with PBEsol, and then, with r²SCAN+rVV10, the best at each charge that the defect held. A relaxation stops, often at its first step in the second functional, once it is predicted to gain under 4 meV more in the first or 8 meV in the second, and that gain is counted. One that runs out of steps may have up to 50 meV left. The size correction (after Kumagai and Oba) uses a static permittivity of 39 to 104 by axis.", "Where Cu has a partly filled d or f shell, its levels are less sure, since its starting structures and spins come from semilocal functionals, and a hybrid too can misplace such a shell.", "Only its likeliest places were calculated, so a lower one may have been missed. Only the nearest neighbours are listed, so longer bonds may be left out.", "A shallow level's depth isn't the hybrid's own, since the model takes its mass and permittivity from the study in r²SCAN.", "The remaining notes are on the crystal's structure and ground state.", "A real form can lie above another if it is made at high pressure or temperature. DFT can also misrank two forms, as r²SCAN puts rutile above anatase, and hcp Co above bcc.", "Without spin–orbit coupling, a narrow gap in r²SCAN+rVV10 of a compound of Sb, Te, Hg or Tl can be too wide as well as too narrow."], "caution": "The crystal's structure or ground state is in some doubt; see the notes after the results.", "structure": {"cell": {"a": 4.172, "c": 10.81}, "sites": [["Ge", "3a", 0, 0, 0], ["Te", "3a", 0, 0, 0.4677]], "relaxed_in": "r²SCAN+rVV10", "starting_structure": "a calculated one from the Materials Project"}, "values": {"host_band_gap_eV": 0.56, "stable_charges": [1, 0], "transition_levels": [{"charges": "+1/0", "above_valence_band_eV": 0.56, "below_conduction_band_eV": 0.0, "kind": "shallow donor"}]}, "ground_state": {"method": "r²SCAN+rVV10", "program": "our DFT code", "energy_above_hull_meV_per_atom": 24, "magnetic_order": "none"}, "notes_on_the_results": {"notes": ["VASP then relaxed the perfect cell and four of the defect's structures in DD-RSH-CAM, on the same lattice but without dispersion forces. The perfect cell's atoms moved by up to 0.01 Å, which gained 0.01 eV, and the defect's structures were given the same moves beforehand. The valence-band top is the perfect cell's highest level, moved by r²SCAN's step from its k-point to the true top, and the gap of 0.6 eV is DD-RSH-CAM's by our DFT code. These values leave out spin–orbit coupling, which narrows the ground state's gap by 0.08 eV. DD-RSH-CAM's share of exact exchange falls from 100% at short range to 3% at long range, which is the inverse of the crystal's electronic permittivity, and is half way between at 0.4 Å.", "With r²SCAN+rVV10, VASP also relaxed the states that are stable or nearly so in a larger supercell, of 100 atoms whose images lie 14.0 Å apart, and corrected them likewise. That changed their energies by +0.03 eV at +1, +0.09 eV at 0 and +0.14 eV at −1. DD-RSH-CAM wasn't run in that cell, and its energies at those charges are given the same changes.", "As the Fermi level rises through the gap, the defect's charge goes from +1 to 0. (+1/0) is shallow: no deeper state of its electron was found, and a hydrogen-like model with a calculated band mass of 0.19 free-electron masses binds it by under 0.01 eV. No negative state was found to be stable in the gap (though the crossing (+1/−1) lies only 0.15 eV inside the conduction band).", "Counting from the valence-band top, the study from r²SCAN+rVV10's energies, in HSE06's gap of 0.7 eV, has (+1/0) shallow, under 0.01 eV from the conduction-band bottom by a hydrogen-like model.", "At a charge of +1, it has 3 Ge at 2.59 to 2.69 Å and 4 Te at 2.65 to 2.75 Å.", "At a charge of −1 it can rearrange, but the best such structure that was found misses being stable by 0.30 eV where it comes nearest: it has 4 Ge at 2.64 to 2.77 Å and 4 Te at 2.67 to 2.99 Å.", "The defect's own relaxation in DD-RSH-CAM gained 0.02 eV at +1, 0.05 eV at 0 and 0.04 eV at −1.", "The functionals r²SCAN+rVV10, HSE06 and DD-RSH-CAM agree that this defect can turn positive (a donor level), and that it is stable at a charge of +1 and 0. A level counts here however deep it is, and needn't dope the crystal. The one level that can be compared is (+1/0): r²SCAN+rVV10, HSE06 and DD-RSH-CAM make it shallow by the same hydrogen-like model, and differ by 1% of the gap. These results aren't independent: each hybrid starts from r²SCAN+rVV10's structures and spins and tries no other charge, and r²SCAN+rVV10 takes HSE06's band edges.", "Across a series of dopants between the atoms in this crystal, r²SCAN+rVV10 and HSE06 agree on the trend of the levels that both give as values. Among 9 dopants, 19 pairs of those levels have the same charges and lie at least 5% of the gap apart in some functional, and both put 19 of these pairs in the same order. That leaves out any level that one of them doesn't settle, on which they may agree less. On whether a dopant can turn positive, negative, both or neither anywhere in the gap, they agree for 14 of the 17 whose stable charges both give. DD-RSH-CAM has too few of those levels to be compared.", "The remaining notes are on the crystal's structure and ground state.", "The crystal lies 24 meV per atom above another structure of this formula, one from Alexandria in space group R-3m, whose strongest bonds, judged by their lengths, form layers."]}, "run_times": {"this_property": ["Our DFT code, r²SCAN DFPT permittivity and Born charges with their ground state (2 atoms, 9×9×9 k-mesh, 18×18×18 k-mesh for the density and further k-points of its own for the field's response): 2.1 min on 4 vCPUs (Intel Xeon 6975P-C).", "Our DFT code, RPA@r²SCAN dielectric matrix at one q-point with its ground state (2 atoms, 2×2×2 k-mesh, 488 empty bands, 150 eV screening cutoff): 3 s on 4 vCPUs (AMD EPYC).", "Our DFT code, DD-RSH-CAM single point (2 atoms, 7×7×7 k-mesh): 14 s on 16 vCPUs (AMD EPYC).", "Our DFT code, DD-RSH-CAM's screened stand-in single point with band energies (2 atoms, 7×7×7 k-mesh, bands at 8 k-points): 44 s on 16 vCPUs (AMD EPYC).", "Our DFT code, r²SCAN single point, 2 runs (2 atoms): 4 s (9×9×9 k-mesh) and 7 s (196 k-points) on 4 vCPUs (Intel Xeon).", "Our DFT code, r²SCAN single point with band energies, 4 runs (2 atoms): from 4 s (432 k-points, bands at 45 k-points) to 12 s (432 k-points, bands at 249 k-points) on 4 vCPUs, summing to 24 s.", "Our DFT code, HSE06 single point with band energies (2 atoms, 7×7×7 k-mesh, bands at 8 k-points): 24 s on 16 vCPUs (AMD EPYC).", "Our DFT code, r²SCAN DFPT Γ-point phonons, permittivity and Born charges with their ground state (2 atoms, 9×9×9 k-mesh, 18×18×18 k-mesh for the density and further k-points of its own for the field's response): 2.0 min on 4 vCPUs (AMD EPYC).", "pydefect, finite-size charge corrections, 14 runs: 2 to 4 s each on 4 vCPUs, summing to 30 s.", "Its runs, timed or not, include those on the perfect crystal, and the semilocal search for the defect's structures."]}}